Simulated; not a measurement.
{"formula": "K2LiPuCl6", "space_group": "P2_1/c", "property": "relaxed structure and formation energy", "method": {"name": "r²SCAN+rVV10", "program": "dft", "known_error": "On compounds of Pa to Cm in our tests, with or without rVV10, it missed over 50 measured formation enthalpies by 0.07 to 0.08 eV per atom and 147 volumes by 2.2% on average."}, "notes": ["A learned potential took the relaxation's first steps, and DFT finished it. No distortion of lower symmetry was looked for, except any that an order of spins or orbitals brings, so the crystal may be unstable against one.", "The values with spin–orbit coupling rest on a further run, with no atom moved and the spins started along c. All the others leave it out. With Pa to Cm we haven't tested the coupling's effect on the formation energy against measurement, and it can differ much between functionals and between programs.", "The hull is built from a list of measured and predicted phases of these elements, in the same method. Most of those were relaxed by a learned potential and then loosely by DFT, which in a few left the potential's cell as it was.", "In our tests the cohesive energies of Th to Cm missed by up to 1 eV per atom.", "The density takes Pu's mass number as 244.", "A label such as Cl1 counts that element's sites, in the structure's order.", "The formation energy is relative to bcc K, bcc Li, distorted δ-Pu (not its usual form, antiferromagnetic in r²SCAN+rVV10, unlike the real metal) and Cl₂ molecules.", "Our list of phases has no other structure of this formula, so none was compared.", "A partly filled 5f shell has several states in r²SCAN, and a calculation can end in one that is up to 0.1 eV per atom above the lowest, with another gap and another ranking of the magnetic orders.", "The moments on plutonium are the spins alone, without the orbital moment, which opposes the spin and is usually as large or larger. The real moments on plutonium, and their order, may be quite different, or they may vanish. With five 5f electrons plutonium's real moment is about 1 μB at most, and with six it is zero, so a larger spin here doesn't mean a larger real moment.", "Plutonium has no stable isotope, so this crystal is radioactive.", "With spin–orbit coupling a gap in r²SCAN+rVV10 is usually too narrow, so it needn't be nearer the real one than the gap without.", "r²SCAN+rVV10 can choose the wrong magnetic order, or give one to a crystal that really has none."], "caution": "Some of these results are doubtful; see the notes after them.", "structure": {"cell": {"a": 7.033, "b": 7.42, "c": 12.304, "beta": 124.24}, "sites": [["K", "4e", 0.2255, 0.0711, 0.7487], ["Li", "2a", 0, 0, 0], ["Pu", "2d", 0.5, 0, 0.5], ["Cl", "4e", 0.1405, 0.2033, 0.4514], ["Cl", "4e", 0.2558, 0.6946, 0.4553], ["Cl", "4e", 0.3302, 0.0208, 0.2398]], "relaxed_in": "r²SCAN+rVV10", "before_relaxation": {"source": "a calculated one from the Alexandria database", "space_group": "P2_1/c", "cell": {"a": 7.233, "b": 7.554, "c": 12.569, "beta": 124.77}, "sites": [["K", "4e", 0.2324, 0.0613, 0.7502], ["Li", "2a", 0, 0, 0], ["Pu", "2d", 0.5, 0, 0.5], ["Cl", "4e", 0.1523, 0.2072, 0.4523], ["Cl", "4e", 0.2554, 0.7017, 0.4588], ["Cl", "4e", 0.3292, 0.0254, 0.2437]]}}, "values": {"formation_energy_eV_per_atom": -2.35, "energy_above_hull_meV_per_atom": 42, "cohesive_energy_eV_per_atom": 3.85, "band_gap_eV": 1.14, "gap_is_direct": true, "least_direct_gap_eV": 1.14, "density_g_per_cm3": 3.39, "volume_Å3_per_atom": 26.54, "magnetic_order": "ferromagnetic", "kind_of_order_is_decided_in_this_method": false, "net_moment_μB_per_formula_unit": 5.0, "formation_energy_with_spin_orbit_eV_per_atom": -2.339, "band_gap_with_spin_orbit_eV": 0.9, "dimensions_of_bonding": 3, "is_polar": false, "nearest_neighbours_Å": {"Li–Cl": 2.53, "Pu–Cl": 2.71, "K–Cl": 3.12}, "neighbours": {"K": "8 Cl at 3.12 to 3.53 Å [1 more Cl at 4.05 Å]", "Li": "6 Cl (2 at 2.53, 2 at 2.60 and 2 at 2.62 Å) [LiCl₆ octahedron]", "Pu": "6 Cl (4 at 2.71 and 2 at 2.72 Å) [PuCl₆ octahedron]", "Cl1": "1 Li at 2.62 Å, 1 Pu at 2.71 Å and 3 K (1 at 3.12, 1 at 3.32 and 1 at 3.50 Å)", "Cl2": "1 Li at 2.60 Å, 1 Pu at 2.71 Å and 3 K (1 at 3.13, 1 at 3.35 and 1 at 3.53 Å)", "Cl3": "1 Li at 2.53 Å, 1 Pu at 2.72 Å and 2 K at 3.12 and 3.13 Å"}, "lowest_mixture_of_other_formulas": [{"formula": "K2PuCl5", "space_group": "Pnma", "share_of_atoms": 0.8, "formation_energy_eV_per_atom": -2.459, "structure_is_from": "the Materials Project"}, {"formula": "LiCl", "space_group": "Fm-3m", "share_of_atoms": 0.2, "formation_energy_eV_per_atom": -2.126, "structure_is_from": "the Materials Project"}], "energy_above_that_mixture_meV_per_atom": 42}, "notes_on_the_results": {"notes": ["Through its 6 Cl, Li shares corners with 6 Pu. Through its 6 Cl, Pu shares corners with 6 Li. That count leaves out K.", "The magnetic order is undecided, since the lowest states are too close to rank with confidence.", "The band gap is direct, at the zone-boundary point k = (0.5, 0.5, −0.5). Both edges of the gap belong to the majority spin. The valence bands are as high at Γ, to within 0.01 eV. r²SCAN puts the filled 5f levels of plutonium too high and the empty ones too low, so the real gap may be much wider than r²SCAN's, as it was by 1.5 to 2 eV in our tests of three dioxides. Here k is in the reciprocal axes of the conventional cell."]}, "run_times": {"relaxation_and_ground_state": ["The learned potential PET-OMat, first guess at the structure, which DFT may not use (20 atoms): 10 s on 4 vCPUs (Intel Xeon).", "r²SCAN+rVV10 single point, 17 runs (spin-polarised): from 34 s (20 atoms, 18 k-points, light settings) to 21 min (40 atoms, 36 k-points) on 16 vCPUs (Intel Xeon), summing to 1.9 h.", "r²SCAN+rVV10 single point (20 atoms, 12 k-points, spin-polarised, light settings): 1.9 min on 4 vCPUs (Intel Xeon).", "r²SCAN+rVV10 single point, 2 runs (40 atoms, 45 k-points, spin-polarised): 5.0 to 6.5 min each on 32 vCPUs (Intel Xeon).", "r²SCAN+rVV10 relaxation, 3 runs (spin-polarised): from 5.1 min (40 atoms, 12 k-points, 2 steps) to 10 min (20 atoms, 24 k-points, 7 steps) on 16 vCPUs (Intel Xeon), summing to 24 min.", "r²SCAN+rVV10 relaxation, 2 runs (40 atoms, 12 k-points, spin-polarised, 2 steps): 4.6 to 5.5 min each on 32 vCPUs (Intel Xeon).", "r²SCAN+rVV10 single point with band energies, 3 runs (20 atoms, spin-polarised): from 2.2 min (12 k-points, bands at 17 k-points) to 11 min (96 k-points, bands at 56 k-points) on 16 vCPUs (Intel Xeon), summing to 23 min.", "r²SCAN+rVV10+SOC single point with band energies, 2 runs (20 atoms, 12 k-points): 7.4 min (bands at 17 k-points) and 28 min (with a search for the band edges over many further k-points) on 16 vCPUs (Intel Xeon).", "Together these used 63 vCPU-hours."]}}